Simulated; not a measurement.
{"formula": "InSCl", "space_group": "P2_1/c", "property": "Bader charges", "method": {"name": "r²SCAN+rVV10, with Bader's analysis of the density", "program": "our DFT code", "known_error": "In our tests on over 100 crystals, our DFT code's and VASP's mean charges of an element differed by 0.01 e in the median, and by about 0.3 e at most, in perchlorates, where our DFT code's match a calculation with all the electrons."}, "notes": ["A Bader charge is not an oxidation state: in a salt it's usually smaller, and in an alloy it also counts how the atoms share the space.", "Our own script averages the atoms' charges, and gives any maximum of the density on a bond between two like atoms of a non-metal or metalloid to those atoms.", "The remaining notes are on the crystal's structure and ground state.", "The gap in r²SCAN+rVV10 is typically 20 to 30% too narrow, by our tests."], "caution": "The crystal's structure or ground state is in some doubt; see the notes after the results.", "structure": {"cell": {"a": 6.441, "b": 7.345, "c": 6.714, "beta": 112.4}, "sites": [["In", "4e", -0.0274, 0.1265, 0.2681], ["S", "4e", 0.2346, 0.622, 0.9741], ["Cl", "4e", 0.256, 0.1225, 0.0156]], "relaxed_in": "r²SCAN+rVV10", "starting_structure": "a calculated one, made by putting other elements into a structure from the Materials Project or the Crystallography Open Database and relaxing it with the learned potential PET-OMat"}, "values": {"mean_charges_e": {"In": 1.5, "S": -0.84, "Cl": -0.65}, "mean_basin_volumes_Å3": {"In": 15.2, "S": 29.1, "Cl": 29.0}}, "ground_state": {"method": "r²SCAN+rVV10", "program": "our DFT code", "energy_above_hull_meV_per_atom": 0, "magnetic_order": "none"}, "notes_on_the_results": {"notes": ["The remaining notes are on the crystal's structure and ground state.", "The crystal's relaxation moved far from the starting structure.", "Learned potentials relaxed some other structures of this formula and put them higher, and DFT didn't calculate them, so one may still be lower."]}, "run_times": {"this_property": ["Our DFT code, r²SCAN+rVV10 single point with Bader charges (12 atoms, 150 k-points): 9 s on 16 vCPUs (AMD EPYC)."]}}